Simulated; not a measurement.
{"material": "amorphous Fe₆₉Co₁₈Y₁₃", "nominal_atomic_percent": {"Co": 18.0, "Fe": 69.0, "Y": 13.0}, "how_its_cells_were_made": "The learned potential PET-OMat-S 1.0 cooled 4 melts of about 100 atoms (starting temperature 1700 to 1900 K) at 13 to 15 K/ps, with its pressure corrected to DFT's, to 45% of their starting temperature, and then to 300 K in a few ps. VASP, in r²SCAN at one k-point, with collinear spin from a ferromagnetic start, then relaxed each glass's atoms and volume at 0 K. So fast a quench leaves more disorder than a real glass has, and the composition may really crystallise or unmix.", "cell": "Number 2 of 4. One cell's values scatter about the glass's.", "atoms_in_the_cell": {"Co": 19, "Fe": 71, "Y": 13}, "structure": {"method": "A learned potential's quench, relaxed in r²SCAN by VASP.", "cubic_cell_side_angstrom": 11.31, "positions_angstrom": {"Co": [[4.15, 3.91, 8.74], [8.97, 5.15, 9.72], [1.22, 8.11, 0.83], [10.92, 7.08, 2.32], [9.24, 6.2, 7.71], [5.65, 7.85, 4.81], [2.52, 9.93, 1.7], [8.51, 1.9, 5.94], [10.53, 1.11, 6.85], [1.78, 3.69, 0.51], [8.97, 10.07, 6.72], [11.1, 4.8, 8.77], [1.67, 6.74, 5.94], [1.89, 3.54, 2.9], [4.6, 3.59, 5.4], [0.21, 7.02, 8.06], [5.98, 2.17, 9.86], [3.8, 5.07, 1.12], [3.15, 1.83, 4.26]], "Fe": [[3.13, 0.27, 6.29], [6.14, 5.42, 4.96], [1.2, 1.32, 5.41], [9.73, 11.04, 1.54], [6.64, 9.48, 7.41], [10.77, 2.25, 8.92], [11.06, 5.27, 6.25], [0.12, 1.93, 1.4], [9.6, 5.58, 3.39], [6.14, 7.66, 0.04], [5.3, 1.09, 0.6], [3.76, 7.52, 1.22], [7.56, 7.29, 6.48], [1.73, 5.99, 1.75], [10.87, 3.59, 10.9], [5.73, 6.37, 2.24], [8.94, 9.04, 2.96], [5.43, 11.1, 9.55], [2.22, 10.51, 9.14], [0.62, 10.57, 0.19], [9.49, 10.05, 10.41], [2.7, 1.69, 1.42], [4.18, 9.94, 7.62], [4.88, 10.13, 5.12], [7.46, 4.91, 2.87], [9.46, 3.55, 7.35], [6.45, 8.65, 2.66], [1.83, 3.31, 9.25], [1.32, 1.38, 10.48], [2.84, 8.88, 10.68], [0.41, 8.63, 9.76], [7.83, 9.43, 0.83], [11.22, 4.43, 1.88], [8.71, 7.46, 10.53], [7.2, 9.44, 9.81], [7.74, 7.04, 4.02], [2.28, 10.32, 4.29], [3.07, 2.72, 6.94], [2.71, 7.79, 8.06], [7.02, 7.09, 8.88], [7.49, 9.4, 5.04], [0.59, 3.17, 7.01], [9.19, 5.16, 0.77], [8.48, 2.97, 10.05], [4.05, 5.42, 6.75], [0.7, 5.66, 3.98], [8.58, 5.1, 5.56], [3.67, 1.36, 8.94], [1.2, 0.58, 2.97], [10.9, 6.4, 11.03], [1.98, 4.02, 5.27], [7.16, 3.24, 4.67], [4.01, 0.12, 2.71], [1.91, 5.15, 7.63], [4.94, 8.64, 9.46], [9.4, 8.51, 8.36], [0.2, 9.61, 2.66], [7.52, 0.33, 11.22], [11.06, 11.05, 9.0], [1.76, 7.99, 3.45], [4.74, 6.24, 9.09], [3.27, 8.48, 5.64], [4.09, 8.91, 3.17], [5.31, 9.92, 0.67], [10.19, 8.62, 0.79], [8.1, 7.08, 1.58], [10.05, 1.09, 10.87], [3.83, 3.0, 10.89], [5.16, 7.51, 7.09], [3.33, 11.28, 11.15], [1.46, 1.1, 7.91]], "Y": [[5.77, 1.14, 6.4], [2.29, 6.0, 10.28], [10.52, 3.08, 4.36], [5.05, 3.16, 2.65], [8.23, 0.68, 8.51], [6.88, 0.1, 3.05], [10.02, 11.25, 4.42], [6.73, 4.29, 7.68], [0.86, 9.73, 6.78], [3.59, 5.97, 3.95], [10.22, 7.78, 5.26], [6.38, 4.83, 11.07], [8.55, 2.56, 1.58]]}}, "density": {"method": "The volume that VASP's r²SCAN gave after the learned potential's quench.", "known_error": "Against 31 measured amorphous metals it was 3% high on average, and its root-mean-square error in a change was 9%.", "g_per_cm3": 7.16}}